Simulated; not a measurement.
{"formula": "LaHfO2N", "space_group": "I2_12_12_1", "property": "band gap", "method": {"name": "HSE06, without phonons or spin–orbit coupling, but for the values that name the coupling", "program": "dft", "known_error": "In our tests on 150 semiconductors to which it gave 1 to 4 eV, HSE06 missed the measured gap by 0.3 eV on average, and was up to about 1 eV too narrow in ionic ones."}, "notes": ["The change that spin–orbit coupling makes to the gap is from HSE06 made self-consistent with it.", "Coordinates of k are in the reciprocal axes of the conventional cell."], "structure": {"cell": {"a": 5.856, "b": 5.864, "c": 8.102}, "sites": [["La", "4a", 0.2302, 0, 0.25], ["Hf", "4b", 0.25, 0.5156, 0], ["O", "4a", 0.6464, 0, 0.25], ["O", "4c", 0, 0.25, 0.055], ["N", "4c", 0, 0.25, 0.4389]], "relaxed_in": "r²SCAN", "starting_structure": "a guess, made by putting other elements into another crystal's structure, and relaxing or resizing it with learned potentials"}, "values": {"band_gap_eV": 3.54, "gap_type": "indirect", "valence_top_at": "zone-boundary point k = (0, 0, 1)", "conduction_bottom_at": "Γ", "least_direct_gap_eV": 3.92, "least_direct_gap_at": "Γ", "band_gap_with_spin_orbit_eV": 3.54, "least_direct_gap_with_spin_orbit_eV": 3.91}, "measured": ["Measured on LaHfO2N (Pnma): band gap 3.35 eV."], "ground_state": {"method": "r²SCAN", "program": "dft", "energy_above_hull_meV_per_atom": 4, "band_gap_eV": 2.87, "band_gap_with_spin_orbit_eV": 2.86, "magnetic_order": "none"}, "run_times": {"this_property": ["HSE06 single point with band energies, 2 runs (10 atoms, bands at 1 k-point): 14 s (3×3×3 k-mesh) and 36 s (4×4×4 k-mesh) on 16 vCPUs (AMD EPYC).", "HSE06+SOC single point with band energies (10 atoms, 3×3×3 k-mesh, bands at 1 k-point): 1.7 min on 16 vCPUs (AMD EPYC).", "Together these used 41 vCPU-minutes."]}}